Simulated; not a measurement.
{"formula": "Ru", "space_group": "P6_3/mmc", "property": "thermal expansion", "method": {"name": "the quasi-harmonic approximation to first order (Grüneisen's relation), by finite displacements in r²SCAN", "program": "The DFT code for the forces and stresses, with our own scripts for the phonons and their sums", "known_error": "In our test of r²SCAN on 24 metals, mostly elements, the mean coefficient near 300 K was typically 10% from the measured one, and nine in ten were within 27%, while along an axis r²SCAN and PBEsol differed by up to 7 × 10⁻⁶/K in seven metals, and by 17 in a layered one."}, "notes": ["The phonons are frozen waves at 4 special wavevectors, in supercells of up to 16 atoms, with the crystal pulled and pushed by up to 0.8%.", "The modes and the stiffness are kept as at 0 K, so above 300 K a real crystal's coefficient usually rises further than these do.", "The full quasi-harmonic approximation, which lets the crystal soften as it swells, is no surer than the first order. Here the full approximation takes each frequency as a straight line in the strain. In our test on seven cubic crystals, a fifth to a third of its rise over the first-order value came from that simplification.", "In our test, a finer set of wavevectors typically moved the Grüneisen parameter of a group of modes by under 0.1, but by up to 0.4, and its mean frequency by up to 6%.", "The listed modes are at the volume of 0 K, and their Grüneisen parameters are for pressure from all sides. A single mode's is less sure than a group's, above all at a low frequency.", "In a metal the axes are much less sure than their mean.", "Left out are defects, melting and other changes of phase, and any anharmonicity beyond the modes' shift with strain.", "A mean coefficient is over the directions, and at one temperature unless a range is named. The bulk moduli are Reuss's bound. Those at 0 and 300 K are the static lattice's at those temperatures' volumes, so they have only the softening that comes from swelling. The modes are grouped by frequency, and their Grüneisen parameters are weighted by heat capacity. Those, the thermal pressures and any compliances are at the volume of 0 K with zero-point motion, and the mean coefficient is the thermal pressure over three times the modulus there.", "Wavevectors q are in the reciprocal axes of the conventional cell.", "The remaining notes are on the crystal's structure and ground state.", "A crystal with this formula and space group has been made, but this one began from another, predicted structure, and needn't have the same arrangement of atoms."], "structure": {"cell": {"a": 2.688, "c": 8.652}, "sites": [["Ru", "2a", 0, 0, 0], ["Ru", "2c", "1/3", "2/3", 0.25]], "relaxed_in": "r²SCAN", "starting_structure": "a calculated one from the Alexandria database"}, "values": {"mean_linear_expansion_at_300_K_1e-6_per_K": 8.1, "expansion_by_axis_at_300_K_1e-6_per_K": {"a": 9.4, "b": 9.4, "c": 5.6}, "thermal_pressure_by_axis_at_300_K_MPa_per_K": {"a": 8.5, "b": 8.5, "c": 7.0}, "compliances_at_0_K_per_TPa": {"S11 + S12": 1.42, "S13": -0.38, "S33": 1.73}, "mean_linear_expansion_by_temperature_1e-6_per_K": {"100 K": 5.4, "200 K": 7.6, "300 K": 8.1, "400 K": 8.4, "500 K": 8.5, "700 K": 8.7, "1000 K": 8.9, "1300 K": 9.1}, "mean_linear_expansion_from_300_to_1000_K_1e-6_per_K": 8.6, "fully_quasi_harmonic_expansion_at_300_K_1e-6_per_K": 8.7, "electrons_part_of_expansion_1e-6_per_K": 0.1, "mean_gruneisen_parameter_at_300_K": 2.71, "mean_frequency_by_third_of_the_modes_cm-1": {"lowest": 126, "middle": 177, "highest": 216}, "gruneisen_parameter_by_third_of_the_modes": {"lowest": 3.3, "middle": 2.4, "highest": 2.6}, "part_of_mean_expansion_by_third_of_the_modes_1e-6_per_K": {"lowest": 3.3, "middle": 2.3, "highest": 2.4}, "thermal_pressure_at_300_K_MPa_per_K": 8.0, "zero_point_swelling_percent_of_volume": 0.31, "volume_at_300_K_Å3_per_atom": 13.65, "density_at_300_K_g_per_cm3": 12.3, "static_bulk_modulus_GPa": 333, "bulk_modulus_at_0_K_GPa": 328, "bulk_modulus_at_300_K_GPa": 321, "heat_capacity_at_constant_pressure_at_300_K_J_per_K_mol_atoms": 24.7, "specific_heat_at_300_K_J_per_g_K": 0.245, "electrons_part_of_heat_capacity_J_per_K_mol_atoms": 0.7, "calculated_wavevectors": [{"at": "A", "percent_of_zone": 6.2, "modes_as_cm-1_and_gruneisen_parameter": [[66, 1.6], [66, 1.6], [66, 1.6], [66, 1.6], [129, 2.1], [129, 2.1], [147, 1.7], [147, 1.7], [147, 1.7], [147, 1.7], [208, 3.28], [208, 3.28]]}, {"at": "q = (1/4, 0, 1/2)", "percent_of_zone": 37.5, "modes_as_cm-1_and_gruneisen_parameter": [[127, 2.0], [127, 2.0], [134, 1.8], [134, 1.8], [181, 1.82], [181, 1.82], [182, 2.56], [182, 2.56], [209, 2.89], [209, 2.89], [231, 2.19], [231, 2.19]]}, {"at": "L", "percent_of_zone": 18.8, "modes_as_cm-1_and_gruneisen_parameter": [[116, 7.8], [116, 7.8], [122, 2.9], [122, 2.9], [142, 2.9], [142, 2.9], [183, 2.22], [183, 2.22], [188, 2.8], [188, 2.8], [224, 3.06], [224, 3.06]]}, {"at": "q = (1/4, 1/4, 1/2)", "percent_of_zone": 37.5, "modes_as_cm-1_and_gruneisen_parameter": [[130, 4.9], [130, 4.9], [143, 2.7], [143, 2.7], [184, 2.63], [184, 2.63], [192, 2.6], [192, 2.6], [212, 2.41], [212, 2.41], [226, 2.4], [226, 2.4]]}]}, "measured": ["Measured on Ru (hcp, P63/mmc): bulk modulus 320.8 GPa.", "Measured on Ru (hcp, P63/mmc): bulk modulus 348 GPa (powder, 300 K, diamond-anvil cell x-ray diffraction).", "Measured on Ru (hcp, P63/mmc): density 12.2 g/cm³ (293 K).", "Measured on Ru (hexagonal, P63/mmc): density 12.3 g/cm³ (298 K).", "Measured on Ru (phase not stated): density 12.45 g/cm³ (one of several solid forms).", "Measured on Ru (hcp, P63/mmc): heat capacity 24.1 J/(mol K) (at 0 or 20 C, source inconsistent).", "Measured on Ru (cph, P63/mmc): heat capacity 23.3 J/(mol K) (273 K).", "Measured on Ru (hcp, P63/mmc): linear thermal expansion coefficient 6.4 10⁻⁶/K.", "Measured on Ru (hcp, P63/mmc): linear thermal expansion coefficient 6.7 10⁻⁶/K (in the basal plane, 300 K).", "Measured on Ru (hexagonal, P63/mmc): linear thermal expansion coefficient 8.8 10⁻⁶/K (along c, 323 K).", "Measured on Ru (hexagonal, P63/mmc): linear thermal expansion coefficient 8.63 10⁻⁶/K (along c, 298 K)."], "ground_state": {"method": "r²SCAN", "program": "dft", "energy_above_hull_meV_per_atom": 89, "magnetic_order": "none"}, "notes_on_the_results": {"notes": ["The wavevectors were chosen by the learned potentials PET-OMAD and PET-MAD, which give 6.5 and 9.3 × 10⁻⁶/K for the mean coefficient at 300 K, on structures that the potentials relaxed and DFT didn't. In our tests such a set typically missed a denser one's mean coefficient by 1%, and one time in ten by 4%, and an axis by three times as much.", "No mode at these wavevectors has a negative Grüneisen parameter.", "In DFT the crystal has no imaginary mode at the wavevectors that were calculated for these numbers, near the volume that zero-point motion gives it. The electrons are smeared by 0.25 eV, which can hide an instability that comes from states near the Fermi level. The crystal is stable throughout the zone in the learned potentials PET-OMAD, PET-MAD and PET-OMat, on structures that the potentials relaxed and DFT didn't.", "A separate calculation of its harmonic spectrum, by frozen waves, found no imaginary mode at its own wavevectors.", "The remaining notes are on the crystal's structure and ground state.", "Another structure of this formula, a measured one (COD 9017842) in space group P6_3/mmc too but with its atoms arranged differently, lies 88 meV per atom below the crystal."]}, "run_times": {"this_property": ["The learned potential PET-OMAD, relaxation, and quasi-harmonic phonons in supercells (4-atom unit cell): 51 s on 4 vCPUs (AMD EPYC).", "The learned potential PET-MAD, relaxation, and quasi-harmonic phonons in supercells (4-atom unit cell): 84 s on 4 vCPUs (AMD EPYC).", "The learned potential PET-OMat, relaxation, and quasi-harmonic phonons in supercells (4-atom unit cell): 50 s on 4 vCPUs (AMD EPYC).", "r²SCAN single point, 22 runs: from 11 s (4 atoms, 3,087 k-points) to 61 s (8 atoms, 264 k-points) on 4 vCPUs (Intel Xeon), summing to 12 min.", "r²SCAN single point, 16 runs (16 atoms): from 12 s (120 k-points) to 52 s (144 k-points, 528 eV cutoff) on 16 vCPUs, summing to 7.8 min.", "Together these used 3.1 vCPU-hours."]}}